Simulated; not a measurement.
{"formula": "SrTa2O6", "space_group": "P-31m", "property": "Seebeck coefficient against doping and temperature", "of": {"carriers": "holes"}, "method": {"name": "Boltzmann equation at a constant relaxation time, on r²SCAN's bands with spin–orbit coupling", "program": "The DFT code and BoltzTraP2 26.3.1", "known_error": "In our only tests with gaps over 1 eV in r²SCAN, on three oxides and TiCoSb, whose gaps reach 2.2 eV, it fell short of all 14 measured coefficients, typically by a third."}, "notes": ["BoltzTraP2 interpolated the bands from 86 k-points that symmetry leaves distinct, and misses further points near the edges by about 2 meV.", "Each mass is that of one parabolic band with as many holes and the same conductivity or Seebeck coefficient.", "The values without an axis are for grains of all orientations side by side.", "While one sign of carrier conducts, the coefficient depends on how the relaxation time changes with energy, and not on its length. The second set of values has scattering in proportion to the density of states, which in doped crystals missed measurements by more, nearly always falling short, and sometimes had the wrong sign.", "Doping only moves the Fermi level in the static crystal's bands, which is crude at 10²¹ per cm³. Phonon drag and polarons are left out, and whether the crystal can be so doped or so heated isn't calculated.", "The remaining notes are on the crystal's structure and ground state.", "In a wide-gap oxide of Ti, V, Nb, Ta, Mo or W, the gap in r²SCAN is typically 0 to 15% below the measured edge of absorption, by our tests."], "caution": "Some of these results are doubtful; see the notes after them.", "values": {"net_doping_per_cm3": [1e+18, 1e+19, 1e+20, 1e+21], "seebeck_coefficient_microvolt_per_K": {"300 K": [745, 547, 350, 157], "600 K": [814, 616, 418, 222], "900 K": [856, 658, 459, 262]}, "seebeck_coefficient_with_scattering_by_density_of_states_microvolt_per_K": {"300 K": [656, 459, 270, 114], "600 K": [760, 562, 364, 173], "900 K": [809, 611, 413, 217]}, "seebeck_coefficient_by_axis_microvolt_per_K": {"a": {"300 K": [741, 543, 345, 152], "600 K": [819, 621, 423, 229], "900 K": [869, 671, 473, 277]}, "c": {"300 K": [750, 552, 354, 162], "600 K": [809, 611, 413, 214], "900 K": [840, 642, 443, 244]}}, "conductivity_over_relaxation_time_1e18_per_ohm_m_s": {"300 K": [0.0097, 0.097, 0.97, 9.0], "600 K": [0.0071, 0.071, 0.71, 6.6], "900 K": [0.0053, 0.052, 0.52, 5.0]}, "conductivity_over_relaxation_time_by_axis_1e18_per_ohm_m_s": {"a": {"300 K": [0.0078, 0.078, 0.77, 7.1], "600 K": [0.0056, 0.056, 0.56, 5.2], "900 K": [0.0043, 0.043, 0.43, 4.1]}, "c": {"300 K": [0.014, 0.14, 1.4, 13], "600 K": [0.01, 0.1, 1.0, 9.4], "900 K": [0.0071, 0.071, 0.7, 6.6]}}, "fermi_level_below_the_valence_band_top_eV": {"300 K": [-0.15, -0.09, -0.03, 0.04], "600 K": [-0.37, -0.26, -0.14, -0.01], "900 K": [-0.62, -0.44, -0.26, -0.08]}, "conductivity_mass_in_electron_masses": {"300 K": [2.9, 2.9, 2.9, 3.1], "600 K": [4.0, 4.0, 4.0, 4.3], "900 K": [5.4, 5.4, 5.4, 5.7]}, "seebeck_mass_in_electron_masses": {"300 K": [7.0, 7.0, 7.0, 6.5], "600 K": [6.0, 6.0, 6.0, 5.8], "900 K": [5.5, 5.5, 5.5, 5.4]}, "highest_power_factor_over_relaxation_time_1e10_W_per_m_K2_s": {"300 K": 22, "600 K": 33, "900 K": 34}, "doping_at_that_power_factor_per_cm3": {"300 K": 8e+20, "600 K": 1e+21, "900 K": 1e+21}, "seebeck_coefficient_at_that_power_factor_microvolt_per_K": {"300 K": 175, "600 K": 222, "900 K": 262}, "gap_of_these_bands_eV": 4.9}, "structure": {"cell": {"a": 5.314, "c": 5.305}, "sites": [["Sr", "1a", 0, 0, 0], ["Ta", "2d", "1/3", "2/3", 0.5], ["O", "6k", 0.3817, 0, 0.2934]], "relaxed_in": "r²SCAN", "starting_structure": "a calculated one from the Alexandria database"}, "ground_state": {"method": "r²SCAN", "program": "dft", "energy_above_hull_meV_per_atom": 36, "magnetic_order": "none"}, "notes_on_the_results": {"notes": ["The bands have a gap of 4.90 eV, against a gap of 4.95 eV without spin–orbit coupling.", "Within 0.3 eV of their top, the valence bands have maxima at Γ (one valley), at M (3 valleys, 0.02 eV lower), at a point near k = (0.67, −0.33, 0.1) (2 valleys, 0.08 eV lower), at Γ (one valley, 0.14 eV lower) and further off at other points. Here k is in the reciprocal axes of the conventional cell. Valleys with a barrier of under 15 meV between them count as one.", "The highest power factor is sought among the dopings of 10¹⁷ to 10²¹ per cm³ that give the coefficient the carriers' own sign, and leave the Fermi level within 0.5 eV of the gap. At 600 and 900 K it is still rising at one of those limits.", "The remaining notes are on the crystal's structure and ground state.", "The crystal lies 36 meV per atom above another structure of this formula, a measured one (COD 1534928) in space group Pnma."]}, "run_times": {"this_property": ["r²SCAN+SOC single point with band energies, 2 runs (9 atoms, 81 k-points): 5 s (bands at 44 k-points) and 7 s (bands at 70 k-points) on 16 vCPUs (AMD EPYC).", "BoltzTraP2, band interpolation and Boltzmann transport (9 atoms, 13 bands, 86 irreducible k-points): 9 s on 4 vCPUs (AMD EPYC).", "BoltzTraP2, band interpolation and search for valleys (9 atoms, 13 bands, 86 irreducible k-points): 4 s on 4 vCPUs (AMD EPYC).", "Together these used 4.1 vCPU-minutes."]}}